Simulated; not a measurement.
{"formula": "TbH2Br", "space_group": "R-3m", "property": "Bader charges", "method": {"name": "r²SCAN+rVV10, with Bader's analysis of the density", "program": "our DFT code", "known_error": "In our tests on ten compounds of lanthanides with 4f in the core, our DFT code's charge on the lanthanide was 0.03 to 0.08 e higher than VASP's, and no other element's differed by more."}, "notes": ["A Bader charge is not an oxidation state: in a salt it's usually smaller, and in an alloy it also counts how the atoms share the space.", "Our own script averages the atoms' charges, and gives any maximum of the density on a bond between two like atoms of a non-metal or metalloid to those atoms.", "The remaining notes are on the crystal's structure and ground state.", "Tb is calculated as trivalent, with its 4f electrons held in the core, so their moment and levels are left out. Its PAW file is pslibrary's, regenerated with an added f projector that was set by agreement with VASP.", "The gap in r²SCAN+rVV10 is typically 20 to 30% too narrow, by our tests."], "values": {"mean_charges_e": {"Tb": 1.9, "H": -0.63, "Br": -0.65}, "mean_basin_volumes_Å3": {"Tb": 15.1, "H": 7.6, "Br": 32.4}}, "structure": {"cell": {"a": 3.755, "c": 30.834}, "sites": [["Tb", "6c", 0, 0, 0.1146], ["H", "6c", 0, 0, 0.1867], ["H", "6c", 0, 0, 0.4544], ["Br", "6c", 0, 0, 0.2816]], "relaxed_in": "r²SCAN+rVV10", "starting_structure": "a calculated one from the Materials Project"}, "ground_state": {"method": "r²SCAN+rVV10", "program": "our DFT code", "energy_above_hull_meV_per_atom": 0, "magnetic_order_without_4f_moments": "none"}, "run_times": {"this_property": ["Our DFT code, r²SCAN+rVV10 single point with Bader charges (8 atoms, 432 k-points): 6 s on 4 vCPUs (AMD EPYC)."]}}